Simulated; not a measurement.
{"formula": "Ba6Se3SCl2", "space_group": "C2/m", "property": "electric field gradients and quadrupole couplings", "method": {"name": "r²SCAN+rVV10", "program": "dft", "known_error": "In our tests on 74 crystals, 83 quadrupole couplings of various elements lay typically 10% from the measured ones, and within 25% four times in five, though small ones can be far off."}, "notes": ["The gradients are for atoms at rest. Vzz is the tensor's principal value of largest size. A coupling is the size of eQVzz/h, for the isotope's tabulated quadrupole moment Q (Stone, IAEA, INDC(NDS)-0833, 2021). A site's number counts its element's sites in the structure's order."], "structure": {"cell": {"a": 7.943, "b": 13.771, "c": 7.85, "beta": 109.67}, "sites": [["Ba", "4i", 0.2598, 0, 0.7514], ["Ba", "8j", 0.2457, 0.3378, 0.7506], ["Se", "2a", 0, 0, 0], ["Se", "4g", 0, 0.3309, 0], ["S", "2d", 0, 0.5, 0.5], ["Cl", "4h", 0, 0.1662, 0.5]], "relaxed_in": "r²SCAN+rVV10", "starting_structure": "a calculated one from the Alexandria database"}, "values": {"sites": {"Ba1": {"Vzz_1e21_V_per_m2": -6.29, "asymmetry": 0.35, "isotope": "137Ba", "quadrupole_coupling_size_MHz": 35.9, "highest_NQR_line_MHz": 18.3}, "Ba2": {"Vzz_1e21_V_per_m2": -6.32, "asymmetry": 0.35, "isotope": "137Ba", "quadrupole_coupling_size_MHz": 36.1, "highest_NQR_line_MHz": 18.4}, "Se1": {"Vzz_1e21_V_per_m2": 2.36, "asymmetry": 0.06}, "Se2": {"Vzz_1e21_V_per_m2": 1.91, "asymmetry": 0.31}, "S": {"Vzz_1e21_V_per_m2": -0.97, "asymmetry": 0.01, "isotope": "33S", "quadrupole_coupling_size_MHz": 1.63, "highest_NQR_line_MHz": 0.814}, "Cl": {"Vzz_1e21_V_per_m2": -0.73, "asymmetry": 0.06, "Vzz_axis": "at 54° to its shortest bond (to Ba)", "isotope": "35Cl", "quadrupole_coupling_size_MHz": 1.45, "highest_NQR_line_MHz": 0.726}}}, "ground_state": {"method": "r²SCAN+rVV10", "program": "dft", "energy_above_hull_meV_per_atom": 9, "magnetic_order": "none"}, "notes_on_the_results": {"notes": ["By Löwdin's projections, Cl's p orbital along the axis of Vzz holds 1.82 electrons, and the two across it 1.81 each on average. These counts move charge from anions to cations, so they compare only between sites with like neighbours, and to about 0.03 electron. In our tests an imbalance of under 0.2 electron followed the gradient poorly.", "At Ba1, Ba2, Se1, Se2 and S, a coarser mesh of k-points may change the gradient by up to a quarter, or by 0.04 × 10²¹ V/m² where it is small."]}, "run_times": {"this_property": ["r²SCAN+rVV10 single point with electric field gradients, 2 runs (12 atoms): 26 s (240 k-points) and 30 s (8×8×8 k-mesh) on 16 vCPUs (Intel Xeon).", "r²SCAN+rVV10 single point (12 atoms, 240 k-points): 39 s on 16 vCPUs (Intel Xeon).", "Together these used 25 vCPU-minutes."]}}